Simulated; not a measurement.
{"formula": "Ta5NbC6", "space_group": "C2/m", "property": "relaxed structure and formation energy", "method": {"name": "r²SCAN", "program": "dft", "known_error": "On alloys and other crystals with few anions or none in our tests, it missed measured formation enthalpies by 0.05 eV per atom and volumes by 1.5% on average. Its competing phases and elements may have used any of our builds. Put on one zero, their energies agreed within 0.13 meV per atom in nine of ten, but about one magnetic run in fifty ended in another state."}, "notes": ["A learned potential took the relaxation's first steps, and DFT finished it. No distortion of lower symmetry was looked for, except any that an order of spins or orbitals brings, so the crystal may be unstable against one.", "The values with spin–orbit coupling rest on a further run, with no atom moved. All the others leave it out.", "The hull is built from a list of measured and predicted phases of these elements, in the same method. Most of those were relaxed by a learned potential and then loosely by DFT, which in a few left the potential's cell as it was.", "In our tests the cohesive energies of 22 transition metals missed by 0.4 eV per atom on average, and a compound carries its elements' errors in proportion.", "The states at the Fermi level are averaged over about 0.1 eV.", "A label such as Ta1 counts that element's sites, in the structure's order.", "The formation energy is relative to bcc Ta, bcc Nb and graphite.", "Our list of phases has no other structure of this formula, so none was compared."], "structure": {"cell": {"a": 5.469, "b": 9.472, "c": 5.471, "beta": 109.49}, "sites": [["Ta", "2a", 0, 0, 0], ["Ta", "4g", 0, 0.3347, 0], ["Ta", "4h", 0, 0.1659, 0.5], ["Nb", "2d", 0, 0.5, 0.5], ["C", "4i", 0.2479, 0, 0.7518], ["C", "8j", 0.2481, 0.1683, 0.2485]], "relaxed_in": "r²SCAN", "before_relaxation": {"source": "a calculated one from the Alexandria database", "space_group": "C2/m", "cell": {"a": 5.481, "b": 9.531, "c": 5.498, "beta": 109.5}, "sites": [["Ta", "2a", 0, 0, 0], ["Ta", "4g", 0, 0.3347, 0], ["Ta", "4h", 0, 0.1661, 0.5], ["Nb", "2d", 0, 0.5, 0.5], ["C", "4i", 0.2473, 0, 0.7519], ["C", "8j", 0.2478, 0.1685, 0.2483]]}}, "values": {"formation_energy_eV_per_atom": -0.682, "energy_above_hull_meV_per_atom": 5, "cohesive_energy_eV_per_atom": 8.34, "band_gap_eV": 0.0, "states_at_fermi_level_per_eV_per_atom": 0.28, "unenhanced_sommerfeld_coefficient_mJ_per_K2_per_mol_of_atoms": 0.67, "density_g_per_cm3": 13.3, "volume_Å3_per_atom": 11.13, "magnetic_order": "none", "formation_energy_with_spin_orbit_eV_per_atom": -0.675, "band_gap_with_spin_orbit_eV": 0.0, "states_at_fermi_level_with_spin_orbit_per_eV_per_atom": 0.28, "dimensions_of_bonding": 3, "is_polar": false, "nearest_neighbours_Å": {"Ta–C": 2.22, "Nb–C": 2.25}, "neighbours": {"Ta1": "6 C (2 at 2.22 and 4 at 2.24 Å), 10 Ta (8 at 3.15 and 2 at 3.17 Å) and 2 Nb at 3.16 Å [TaC₆ octahedron]", "Ta2": "6 C (4 at 2.22 and 2 at 2.24 Å), 10 Ta at 3.13 to 3.17 Å and 2 Nb at 3.15 Å [TaC₆ octahedron]", "Ta3": "6 C at 2.23 Å, 9 Ta at 3.14 to 3.17 Å and 3 Nb (2 at 3.15 and 1 at 3.16 Å) [TaC₆ octahedron]", "Nb": "6 C at 2.25 Å and 12 Ta (8 at 3.15 and 4 at 3.16 Å) [NbC₆ octahedron]", "C1": "5 Ta (3 at 2.22 and 2 at 2.23 Å) and 1 Nb at 2.25 Å", "C2": "5 Ta (1 at 2.22, 2 at 2.23 and 2 at 2.24 Å) and 1 Nb at 2.25 Å"}, "lowest_mixture_of_other_formulas": [{"formula": "TaC", "space_group": "Fm-3m", "share_of_atoms": 0.667, "formation_energy_eV_per_atom": -0.688, "structure_is_from": "the Materials Project"}, {"formula": "TaNbC2", "space_group": "P6_3/mmc", "share_of_atoms": 0.333, "formation_energy_eV_per_atom": -0.686, "structure_is_from": "our own calculations"}], "energy_above_that_mixture_meV_per_atom": 5}, "notes_on_the_results": {"notes": ["Through their 6 C, Ta1 and Ta2 each share edges with 10 Ta and 2 Nb, and corners with 4 Ta (Ta–C–Ta 179°) and 2 Nb. Through its 6 C, Ta3 shares edges with 9 Ta and 3 Nb, and corners with 6 Ta (Ta–C–Ta 179°). Through its 6 C, Nb shares edges with 12 Ta, and corners with 6 Ta.", "The relaxed crystal is itself among the listed phases, one from Alexandria.", "No lower state came from starting with parallel spins."]}, "run_times": {"relaxation_and_ground_state": ["The learned potential PET-MAD, first guess at the structure, which DFT may not use (12 atoms): 12 s on 4 vCPUs (Intel Xeon).", "r²SCAN single point, 2 runs (12 atoms): 11 s (252 k-points, light settings) and 12 s (84 k-points, spin-polarised) on 4 vCPUs (AMD EPYC).", "r²SCAN single point, 3 runs (12 atoms): from 6 s to 11 s (both of those: 252 k-points, spin-polarised, light settings) on 16 vCPUs, summing to 26 s.", "r²SCAN relaxation, 2 runs (12 atoms, 5 steps): 11 s (288 k-points) and 18 s (9×9×9 k-mesh) on 16 vCPUs (AMD EPYC).", "r²SCAN single point with band energies (12 atoms, 7×7×7 k-mesh, bands at 476 k-points): 13 s on 16 vCPUs (AMD EPYC).", "r²SCAN single point with density of states (12 atoms, 135 k-points, 1,080-point k-mesh for the density of states): 9 s on 16 vCPUs (AMD EPYC).", "r²SCAN+SOC single point with density of states (12 atoms, 135 k-points, 1,080-point k-mesh for the density of states): 25 s on 16 vCPUs (AMD EPYC).", "Together these used 30 vCPU-minutes."]}}